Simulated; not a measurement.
{"reaction": "[Ni(H₂O)₆]²⁺ + F⁻ ⇌ [NiF(H₂O)₅]⁺ + H₂O", "what": "Binding of F⁻, to give Ni(II) with 1 × fluoride, at a net charge of +1", "ligand": {"name": "fluoride", "as_a_neutral_molecule": "HF", "SMILES_without_its_movable_protons,_and_with_its_donors_numbered": "[F-:1]"}, "about": "An equilibrium in water at 25 °C and infinite dilution, of the sort that decides what wet etches, cleans and polishes dissolve and keep in solution. A complex here has one central atom, and is given in its lowest form found, with whatever number of bound waters that has. Ions and ligands are crossed to fill series, so many of these species would really precipitate, polymerise or react further, or form too slowly to be seen, and none of that is considered.", "series": ["Binding of F⁻, to give M(II) with 1 × fluoride, at a net charge of +1", "Binding of L, with a charge of −1, to give Ni(II) with 1 × L, at a net charge of +1", "Binding of F⁻, to give Ni(II) with n × fluoride, at a net charge of +2 − n"], "method": {"solvent": "There are two models of the water, both inside a continuum. The fuller one gives each solute 12 explicit outer waters, beyond any that are bound to its centre. The other has no outer waters. The continuum has no hydrogen bonds, and hydrates small or highly charged ions too weakly, so without outer waters a reaction that neutralises charge is often too favourable by many powers of ten.", "structures": "The learned potential OrbMol-v2, with a cheap continuum and corrections from DFT, searched the number of bound waters, the donors, the protons' places, the shape and the conformation. The lowest forms were then relaxed in B3LYP-D4 by PySCF, in C-PCM water with SMD's radii, with def2-SVP on H to F, def2-TZVP on heavier atoms (less the main groups' f functions), and diffuse functions on N, chalcogens and halogens. They were ranked by their free energy in ωB97M-V, the main method, less 8 kJ/mol for each bound water, which is our estimate of its gain from outer waters. The lowest was given outer waters, as were any close second and any likely form with one or two more bound waters, which may last only among outer ones. The lowest of those was then taken, by that method and the potential's vibrations, or by DFT's own where those were in doubt. It's used in every method. The model with no outer waters uses the form from which that cluster was begun, which needn't be its own lowest. Except under its clusters, a species is described below as it is with no outer waters.", "outer_waters": "The learned potential searched about 250 arrangements of the outer waters on that form, and B3LYP-D4 relaxed the whole of the likeliest cluster in which the solute keeps its protons and ligands. Its vibrations are from one-sided differences of DFT's forces, less the potential's estimate of their anharmonic error. A solute X has the chemical potential of X(H₂O)₁₂, less that of (H₂O)₁₂ at a twelfth of the liquid's concentration. One minimum so stands for the liquid's many arrangements. Bound waters may come off as it relaxes, which leaves more than 12 outer ones, and those further ones are subtracted at water's own chemical potential. The solute's conformation isn't searched again among the waters, so it may keep an inner hydrogen bond that they would really open. A free ligand, or an ion with only water's ligands, usually has the mean of two or three independent searches. Any CCSD(T) value with outer waters is ωB97M-V's, plus what CCSD(T) changes in the reaction without them, in which each proton is for this counted as H₃O⁺ less H₂O. There is none if a species has another form among the waters.", "free_energies": "All methods share the terms for nuclear motion: a rigid rotor with B3LYP-D4's unscaled harmonic vibrations, from differences of its forces, with Grimme's free-rotor entropy for modes under about 100 cm⁻¹. Small imaginary wavenumbers, which waters' nearly free turns often give, count as real. The terms include the spin's multiplicity and the symmetry number, which for a complex and its clusters is that of its donors on the nearest ideal polyhedron, halved if it's chiral and its ligand isn't. A linear complex has the whole molecule's, if that is larger. Other forms, conformers and orbital degeneracy aren't counted. Solutes are at 1 mol/L, and water is the pure liquid.", "energies": "Final energies are single points by PySCF, in the def2-TZVPD basis with density fitting, in SMD's continuum of water at 25 °C, with SMD18's radii for Br and I and at least 2 Å for each metal. Elements past Kr have def2's scalar-relativistic core potentials, and there is no other relativity, no spin–orbit coupling and no counterpoise correction. The second continuum is C-PCM, with 1.2 times the van der Waals radii (1.32 Å for H, and at least 2.4 Å for metals) and no surface tensions. The values in a vacuum are on the same structures. There most ions with two or more negative charges don't bind their last electrons, which only the basis holds in. Open shells are unrestricted. Several fillings of the centre's open shell were tried where its levels lie close.", "water": "With outer waters, a water molecule's chemical potential is the step from (H₂O)₁₂ to (H₂O)₁₃, by the means of about 16 searches of each. Without them, it's that of one molecule in the continuum, at 55.34 mol/L.", "properties": "Charges, spins and Wiberg's bond orders are of ωB97M-V's orbitals in SMD, in intrinsic atomic orbitals that are built on the free atoms' Hartree–Fock orbitals. The frontier levels are that calculation's too, where the lowest empty one is often a diffuse state, and the dipole is about the centre of mass.", "tests": "Of 464 species that were searched again with twice the starts, 13 came out over 14 kJ/mol lower with outer waters, which is 2.5 powers of ten in a constant, and 13 as much higher. The largest fall was 25 kJ/mol. Of 925 searches of outer waters on ions that had several, 1 ended over 25 kJ/mol above their middle one, or the lower of two. Such a stray is left out, but wouldn't be noticed in a complex with a ligand, which nearly always has only one. In 189 reactions with no outer waters, ωB97M-V/def2-QZVPPD was 2.9 kJ/mol from the main method on average (4.2% of their free energies' mean size). In 189 reactions with no outer waters, ωB97M-V by Psi4 was 0.9 kJ/mol from the main method on average (1.3% of their free energies' mean size).", "runs": "The runs below include those on rival forms, whose warnings needn't apply to the forms that are used."}, "results": [{"model": "with 12 outer waters", "equation": "[Ni(H₂O)₆]²⁺ + F⁻ ⇌ [NiF(H₂O)₅]⁺ + H₂O", "known_error": "Against 553 binding constants that were measured, or follow from measured constants, ωB97M-V's values with 12 outer waters were 2.5 powers of ten off on average (50% of their mean size), with a mean error of +1.8. The other methods' average misses were: PBE0-D3(BJ) 3.3, r²SCAN-D4 2.9, CCSD(T) 2.5 (on 131). Between like-charged cases that differ only in the ion or the ligand, the 2741 changes were off by 67% of their measured mean size, and 92% of the 1754 of a power of ten or more had the right sign. Within one oxidation state, the 2708 changes were off by 67% of their measured mean size, and 92% of the 1736 of a power of ten or more had the right sign. The check of ωB97M-V, whose marks were 2 powers of ten, 50% and 85%, was missed. For the 270 with a ligand that we class, like this one, as binding by one donor, the mean error was +0.3, with a standard deviation of 1.9. For the 137 with this case's charges, the mean error was +1.3, with a standard deviation of 2.0. For the 43 with this ion, the mean error was +3.4, with a standard deviation of 2.5. For the 44 with this ligand, the mean error was +0.1, with a standard deviation of 1.5.", "scatter": "Independent searches of one solute's outer waters scatter by about 6 kJ/mol, which here is a standard deviation of about 1.3 in the value.", "log₁₀ K of binding": {"ωB97M-V": 3.8, "PBE0-D3(BJ)": 3.5, "r²SCAN-D4": 3.5}, "agreement": "The 3 methods agree in sign, and span 0.3, or 8% of ωB97M-V's value. They share the structures and the model of the water, whose errors aren't in that spread."}, {"model": "with no outer waters", "equation": "[Ni(H₂O)₆]²⁺ + F⁻ ⇌ [NiF(H₂O)₅]⁺ + H₂O", "known_error": "Against 553 binding constants that were measured, or follow from measured constants, ωB97M-V's values with no outer waters were 9.3 powers of ten off on average (185% of their mean size), with a mean error of +9.3. The other methods' average misses were: PBE0-D3(BJ) 10.0, r²SCAN-D4 10.1, LC-ωPBE-D3(BJ) 10.4, CCSD(T) 9.1 (on 188). Between like-charged cases that differ only in the ion or the ligand, the 2741 changes were off by 121% of their measured mean size, and 93% of the 1754 of a power of ten or more had the right sign. Within one oxidation state, the 2708 changes were off by 120% of their measured mean size, and 93% of the 1736 of a power of ten or more had the right sign. The check of ωB97M-V, whose marks were 2 powers of ten, 50% and 85%, was missed. For the 270 with a ligand that we class, like this one, as binding by one donor, the mean error was +6.9, with a standard deviation of 5.1. For the 137 with this case's charges, the mean error was +7.7, with a standard deviation of 4.2. For the 43 with this ion, the mean error was +9.3, with a standard deviation of 5.4. For the 44 with this ligand, the mean error was +14.4, with a standard deviation of 3.7.", "log₁₀ K of binding": {"ωB97M-V": 13.1, "PBE0-D3(BJ)": 12.9, "r²SCAN-D4": 14.1, "LC-ωPBE-D3(BJ)": 12.2}, "agreement": "The 4 methods agree in sign, and span 1.9, or 15% of ωB97M-V's value. They share the structures and the model of the water, whose errors aren't in that spread.", "in_another_continuum": {"ωB97M-V in C-PCM": 15.5}}], "free_energy's_parts_kJ_per_mol": {"ωB97M-V energy in a vacuum": -948.5, "ωB97M-V SMD solvation": 883.0, "B3LYP-D4 nuclear motion, with spin and symmetry": -9.3, "total with no outer waters": -74.9, "ωB97M-V change to the model with outer waters": 53.2, "total with 12 outer waters": -21.7}, "species": [{"species": "[Ni(H₂O)₆]²⁺", "spin": "triplet", "spins_tried": ["triplet"], "ωB97M-V_⟨S²⟩": 2.003, "coordination_number": 6, "shape": "octahedral", "bonds_to_the_centre": [{"donor": "H₂O", "B3LYP-D4_lengths_Å": [2.083, 2.084, 2.085, 2.086, 2.086, 2.088], "ωB97M-V_bond_orders": [0.17, 0.17, 0.17, 0.17, 0.17, 0.16]}], "ωB97M-V_charges_e": {"Ni": 1.42, "H₂O, on average": 0.1}, "ωB97M-V_spin_on_the_centre": 1.78, "most_positive_proton": {"on": "O", "ωB97M-V_charge_e": 0.436, "B3LYP-D4_bond_length_Å": 0.972}, "ωB97M-V_levels_eV": {"highest filled": -11.33, "lowest empty": 0.349}, "ωB97M-V_dipole_D": 3.65, "ωB97M-V_SMD_solvation_energy_kJ_per_mol": -916.6, "B3LYP-D4_zero_point_energy_kJ_per_mol": 390.5, "B3LYP-D4_symmetric_stretch_of_the_bonds_to_the_centre_cm⁻¹": 361, "symmetry_number": 24, "searched": {"relaxations by the learned potential": 264, "constitutions ranked by DFT": 7, "forms that DFT began to relax": 5}, "its_clusters_with_outer_waters": [{"hydrogen_bonds_given_to_the_outer_waters": 12, "hydrogen_bonds_taken_from_them": 6, "ωB97M-V_charge_on_them_e": 0.51, "B3LYP-D4_bonds_to_the_centre_Å": {"H₂O": [2.1, 2.103, 2.104, 2.112, 2.113, 2.114]}, "ωB97M-V_chemical_potential_less_that_with_no_outer_waters_kJ_per_mol": -19.2}, {"hydrogen_bonds_given_to_the_outer_waters": 12, "hydrogen_bonds_taken_from_them": 5, "ωB97M-V_charge_on_them_e": 0.55, "B3LYP-D4_bonds_to_the_centre_Å": {"H₂O": [2.098, 2.099, 2.101, 2.102, 2.119, 2.124]}, "ωB97M-V_chemical_potential_less_that_with_no_outer_waters_kJ_per_mol": -19.9}, {"hydrogen_bonds_given_to_the_outer_waters": 12, "hydrogen_bonds_taken_from_them": 5, "ωB97M-V_charge_on_them_e": 0.56, "B3LYP-D4_bonds_to_the_centre_Å": {"H₂O": [2.079, 2.094, 2.108, 2.108, 2.121, 2.14]}, "ωB97M-V_chemical_potential_less_that_with_no_outer_waters_kJ_per_mol": -19.3}]}, {"species": "F⁻", "spin": "singlet", "ωB97M-V_most_negative_donor's_charge_e": -1.0, "ωB97M-V_levels_eV": {"highest filled": -10.196, "lowest empty": 3.901}, "ωB97M-V_dipole_D": 0.0, "ωB97M-V_SMD_solvation_energy_kJ_per_mol": -358.7, "B3LYP-D4_zero_point_energy_kJ_per_mol": 0.0, "symmetry_number": 1, "its_clusters_with_outer_waters": [{"hydrogen_bonds_given_to_the_outer_waters": 0, "hydrogen_bonds_taken_from_them": 5, "ωB97M-V_charge_on_them_e": -0.36, "ωB97M-V_chemical_potential_less_that_with_no_outer_waters_kJ_per_mol": -73.5}, {"hydrogen_bonds_given_to_the_outer_waters": 0, "hydrogen_bonds_taken_from_them": 4, "ωB97M-V_charge_on_them_e": -0.35, "ωB97M-V_chemical_potential_less_that_with_no_outer_waters_kJ_per_mol": -68.4}, {"hydrogen_bonds_given_to_the_outer_waters": 0, "hydrogen_bonds_taken_from_them": 4, "ωB97M-V_charge_on_them_e": -0.33, "ωB97M-V_chemical_potential_less_that_with_no_outer_waters_kJ_per_mol": -70.5}]}, {"species": "[NiF(H₂O)₅]⁺", "spin": "triplet", "spins_tried": ["triplet"], "ωB97M-V_⟨S²⟩": 2.003, "coordination_number": 6, "shape": "octahedral", "opposite_each_other": ["F and H₂O", "H₂O and H₂O", "H₂O and H₂O"], "bonds_to_the_centre": [{"donor": "F", "B3LYP-D4_lengths_Å": [1.946], "ωB97M-V_bond_orders": [0.22]}, {"donor": "H₂O", "B3LYP-D4_lengths_Å": [2.104, 2.106, 2.107, 2.112, 2.112], "ωB97M-V_bond_orders": [0.15, 0.16, 0.15, 0.16, 0.15]}], "ωB97M-V_charges_e": {"Ni": 1.42, "F": -0.85, "H₂O, on average": 0.09}, "ωB97M-V_spin_on_the_centre": 1.79, "most_positive_proton": {"on": "O", "ωB97M-V_charge_e": 0.434, "B3LYP-D4_bond_length_Å": 0.971}, "ωB97M-V_levels_eV": {"highest filled": -10.539, "lowest empty": 0.488}, "ωB97M-V_dipole_D": 8.27, "ωB97M-V_SMD_solvation_energy_kJ_per_mol": -361.5, "B3LYP-D4_zero_point_energy_kJ_per_mol": 327.8, "symmetry_number": 4, "searched": {"relaxations by the learned potential": 264, "constitutions ranked by DFT": 13, "forms that DFT began to relax": 7}, "B3LYP-D4_harmonic_wavenumbers_cm⁻¹": "87 102 110 116 120 120 133 135 146 148 150 155 168 170 255 269 324 329 339 436 447 453 456 475 482 564 569 585 590 609 1575 1576 1579 1580 1585 3745 3750 3751 3752 3754 3819 3823 3825 3825 3827", "B3LYP-D4_atoms_Å": "Ni 0.000 0.000 0.000; F -1.570 0.203 -1.132; O 0.173 2.100 0.143; O 1.679 -0.151 1.260; O -1.226 -0.044 1.713; O -0.066 -2.111 -0.005; O 1.239 -0.101 -1.700; H -0.524 2.498 -0.405; H 1.005 2.457 -0.208; H 2.325 0.568 1.167; H 2.185 -0.969 1.121; H -2.104 0.317 1.511; H -0.894 0.491 2.453; H -0.874 -2.457 0.407; H -0.055 -2.490 -0.899; H 0.775 0.258 -2.475; H 2.063 0.409 -1.638", "its_clusters_with_outer_waters": [{"hydrogen_bonds_given_to_the_outer_waters": 10, "hydrogen_bonds_taken_from_them": 5, "ωB97M-V_charge_on_them_e": 0.37, "B3LYP-D4_bonds_to_the_centre_Å": {"F": [2.068], "H₂O": [2.069, 2.091, 2.102, 2.109, 2.126]}, "ωB97M-V_chemical_potential_less_that_with_no_outer_waters_kJ_per_mol": -46.1}], "the_first_cluster's_B3LYP-D4_atoms_Å": "Ni 0.000 0.000 0.000; F -1.772 0.172 -1.051; O 0.134 2.118 0.130; O 1.771 -0.152 1.101; O -1.027 -0.103 1.793; O -0.094 -2.092 -0.185; O 1.133 0.025 -1.778; H -0.728 2.513 -0.156; H 0.814 2.418 -0.524; H 2.452 0.550 0.983; H 2.216 -1.019 0.953; H -1.963 0.213 1.827; H -0.566 0.322 2.559; H -0.863 -2.488 0.304; H -0.202 -2.396 -1.126; H 0.545 -0.018 -2.563; H 1.618 0.882 -1.840; O -3.806 -1.182 -0.160; H -3.060 -0.692 -0.600; H -4.484 -1.321 -0.837; O 0.194 1.097 3.918; H 0.683 1.833 3.478; H 0.882 0.525 4.291; O 2.475 -2.745 0.532; H 2.532 -3.322 1.309; H 1.518 -2.722 0.294; O -2.296 -3.164 0.973; H -2.945 -2.515 0.606; H -2.334 -3.041 1.934; O -0.443 -2.932 -2.739; H -0.653 -2.076 -3.179; H 0.392 -3.223 -3.138; O 1.370 3.045 2.380; H 0.817 2.823 1.590; H 1.202 3.980 2.573; O -1.008 -0.359 -3.484; H -1.436 0.108 -4.215; H -1.471 -0.089 -2.650; O -3.672 0.635 1.886; H -3.938 -0.016 1.196; H -4.081 0.317 2.706; O -2.374 2.719 -0.718; H -2.314 1.760 -0.946; H -2.410 3.182 -1.569; O 2.279 2.464 -1.474; H 2.570 3.195 -2.069; H 2.912 2.414 -0.725; O 3.478 2.020 0.955; H 2.908 2.525 1.582; H 4.366 2.001 1.342; O 3.004 4.476 -3.203; H 3.043 5.351 -2.784; H 3.889 4.350 -3.582"}], "run_times": ["a search by a learned potential (OrbMol-v2, with a cheap continuum), with single points by B3LYP-D4 in C-PCM water in PySCF, 3 runs (3 to 19 atoms): 18 to 230 s each on 8 vCPUs (AMD EPYC, Intel Xeon).", "relaxation of the likeliest forms by B3LYP-D4 in C-PCM water, in PySCF, 3 runs (17 to 19 atoms): 215 to 494 s each on 8 vCPUs (AMD EPYC, Intel Xeon).", "a search by a learned potential (OrbMol-v2, with a cheap continuum), with single points and forces by B3LYP-D4 in C-PCM water in PySCF, 2 runs (17 to 19 atoms): 189 to 198 s each on 8 vCPUs (AMD EPYC).", "relaxation of the likeliest forms by B3LYP-D4 in C-PCM water, in PySCF (3 atoms): 17 s on 4 vCPUs (AMD EPYC).", "vibrations by B3LYP-D4 in C-PCM water, in PySCF (3 atoms): 5 s on 4 vCPUs (AMD EPYC).", "def2-TZVPD single points in PySCF, in four functionals in SMD water, and in ωB97M-V also in C-PCM and a vacuum, 10 runs (1 to 19 atoms): 8 to 551 s each on 4 vCPUs (AMD EPYC).", "vibrations by B3LYP-D4 in C-PCM water, in PySCF, 2 runs (17 to 19 atoms): 258 to 356 s each on 16 vCPUs (AMD EPYC).", "a search of outer waters by a learned potential (OrbMol-v2, with a cheap continuum), 7 runs (37 to 55 atoms): 409 to 1,250 s each on 32 vCPUs (AMD EPYC, Intel Xeon).", "relaxation with outer waters by B3LYP-D4 in C-PCM water, in PySCF, 7 runs (37 to 55 atoms): 219 to 1,260 s each on 16 vCPUs (AMD EPYC, Intel Xeon).", "vibrations with outer waters by B3LYP-D4 in C-PCM water, in PySCF, 15 runs (37 to 55 atoms): 590 to 2,148 s each on 32 vCPUs (AMD EPYC, Intel Xeon).", "def2-TZVPD single points in PySCF, in three functionals in SMD water, 4 runs (53 to 55 atoms): 1,381 to 1,486 s each on 16 vCPUs (AMD EPYC, Intel Xeon).", "single point by B3LYP-D4 in C-PCM water, in PySCF (1 atoms): 10 s on 4 vCPUs (AMD EPYC).", "def2-TZVPD single points in PySCF, in three functionals in SMD water, 3 runs (37 atoms): 510 to 528 s each on 8 vCPUs (AMD EPYC)."]}